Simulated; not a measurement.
{"formula": "Mn2RuIr", "space_group": "P4/mmm", "property": "electric field gradients and quadrupole couplings", "method": {"name": "r²SCAN", "program": "dft", "known_error": "These runs use the DFT code's usual PAW data, as the ground state did."}, "notes": ["The gradients are for atoms at rest. Vzz is the tensor's principal value of largest size. A coupling is the size of eQVzz/h, for the isotope's tabulated quadrupole moment Q (Stone, IAEA, INDC(NDS)-0833, 2021).", "Spin–orbit coupling is left out, which can move the gradients at and beside Ir. In our tests it moved some heavy elements' by next to nothing, and Bi's in Bi₂Se₃ by over half.", "The gradients are those of the magnetic state, whose order, uneven filling of the orbitals or slight distortion can give a site a gradient or an asymmetry that the structure's symmetry forbids. Where it makes a site's atoms differ, the largest is given. An NQR line leaves out the hyperfine field of that order, which would split it.", "The remaining notes are on the crystal's structure and ground state.", "r²SCAN can give a metal moments that are too large, or that the real one lacks, and can choose the wrong order.", "r²SCAN's large moments on Mn made several metals' volumes over 5% too large in our tests."], "caution": "Some of these results are doubtful; see the notes after them.", "structure": {"cell": {"a": 3.846, "c": 3.631}, "sites": [["Mn", "2e", 0, 0.5, 0.5], ["Ru", "1a", 0, 0, 0], ["Ir", "1c", 0.5, 0.5, 0]], "relaxed_in": "r²SCAN", "starting_structure": "a calculated one from the Open Quantum Materials Database"}, "values": {"sites": {"Mn": {"Vzz_1e21_V_per_m2": -1.01, "asymmetry": 0.71, "isotope": "55Mn", "quadrupole_coupling_size_MHz": 8.05, "highest_NQR_line_MHz": 2.23}, "Ru": {"Vzz_1e21_V_per_m2": 2.47, "asymmetry": 0.0, "isotope": "101Ru", "quadrupole_coupling_size_MHz": 27.5, "highest_NQR_line_MHz": 8.25}, "Ir": {"Vzz_1e21_V_per_m2": 8.37, "asymmetry": 0.0, "Vzz_axis": "along c", "isotope": "191Ir", "quadrupole_coupling_size_MHz": 165, "highest_NQR_line_MHz": 82.5}}}, "ground_state": {"method": "r²SCAN", "program": "dft", "energy_above_hull_meV_per_atom": null, "magnetic_order": "antiferromagnetic"}, "notes_on_the_results": {"notes": ["By Löwdin's projections in the DFT code, Ir's d orbitals hold 8.01 electrons, and dxy + dx²−y² − (dxz + dyz)/2 − dz² is −0.09, with z along the axis of Vzz. These counts move charge from anions to cations, so they compare only between sites with like neighbours, and to about 0.03 electron. A positive imbalance makes Vzz more positive, but uneven p orbitals, which aren't counted, often outweigh it.", "The gradient at Ir is less sure than the known error says.", "At Mn and Ru, a coarser mesh of k-points may change the gradient by up to a quarter, or by 0.04 × 10²¹ V/m² where it is small.", "The remaining notes are on the crystal's structure and ground state.", "The crystal's relaxation moved far from the starting structure.", "The crystal's relaxation began in space group Pmm2 with 4 atoms in the primitive cell, and ended within 0.03 Å of the higher symmetry of space group P4/mmm.", "We don't give the energy above the hull, which is in doubt."]}, "run_times": {"this_property": ["r²SCAN single point with electric field gradients (4 atoms, 18,522 k-points, spin-polarised): 3.8 min on 16 vCPUs (Intel Xeon).", "r²SCAN single point with electric field gradients on a coarser k-mesh as a check (4 atoms, 7,200 k-points, spin-polarised): 5.3 min on 4 vCPUs (Intel Xeon).", "r²SCAN single point (4 atoms, 3,744 k-points, spin-polarised): 34 s on 16 vCPUs (AMD EPYC).", "Together these used 90 vCPU-minutes."]}}